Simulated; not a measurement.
{"formula": "Ba3BiP", "space_group": "P2_1/c", "property": "band gap", "method": {"name": "HSE06, without phonons or spin–orbit coupling, but for the values that name the coupling", "program": "dft", "known_error": "In our tests on 56 compounds of Tl, Pb or Bi, HSE06 without spin–orbit coupling missed the measured gap by 0.5 eV on average, and was usually too wide."}, "notes": ["HSE06's band edges were sought on its k-mesh, at points where the ground state's bands lie at or near their edges, and where its own levels pointed to a narrower gap. So a place that symmetry doesn't fix is usually taken from those bands, and is only rough.", "The change that spin–orbit coupling makes to the gap is from HSE06 made self-consistent with it.", "In our tests on 16 gaps under 4 eV, HSE06 with the coupling was 0.2 eV narrower than measured on average, and it can be 1 eV narrower in an ionic crystal.", "Coordinates of k are in the reciprocal axes of the conventional cell."], "caution": "The crystal's structure or ground state is in some doubt; see the notes after the results.", "values": {"band_gap_eV": 1.11, "gap_type": "indirect", "valence_top_at": "near k = (0.17, 0.28, 0.23)", "conduction_bottom_at": "Γ", "least_direct_gap_eV": 1.17, "least_direct_gap_at": "Γ", "band_gap_with_spin_orbit_eV": 0.84, "least_direct_gap_with_spin_orbit_eV": 1.0}, "structure": {"cell": {"a": 9.707, "b": 8.993, "c": 9.406, "beta": 100.88}, "sites": [["Ba", "4e", 0.0425, 0.0044, 0.2165], ["Ba", "4e", 0.2552, 0.6091, 0.0757], ["Ba", "4e", 0.3703, 0.2083, 0.9771], ["Bi", "4e", 0.4038, 0.5655, 0.7613], ["P", "4e", 0.0654, 0.2148, 0.5156]], "relaxed_in": "r²SCAN+rVV10", "starting_structure": "a calculated one from the Alexandria database"}, "ground_state": {"method": "r²SCAN+rVV10", "program": "dft", "energy_above_hull_meV_per_atom": 35, "band_gap_eV": 0.88, "band_gap_with_spin_orbit_eV": 0.74, "magnetic_order": "none"}, "notes_on_the_results": {"notes": ["At their nearest, the two edges' k-points lie 0.29 Å⁻¹ apart.", "The remaining notes are on the crystal's structure and ground state.", "The crystal lies 35 meV per atom above another structure of this formula, one built by analogy with a form of Ca₃BiP, in space group Pnma."]}, "run_times": {"this_property": ["HSE06 single point with band energies, 2 runs (20 atoms): 23 s (6 k-points, bands at 2 k-points) and 38 s (12 k-points, bands at 9 k-points) on 32 vCPUs (AMD EPYC).", "HSE06+SOC single point with band energies (20 atoms, 6 k-points, bands at 2 k-points): 2.1 min on 32 vCPUs (AMD EPYC).", "Together these used 99 vCPU-minutes."]}}